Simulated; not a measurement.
{"formula": "SnGe3", "space_group": "P-4m2", "property": "pair of antisites", "of": {"defect": "Ge and Sn on each other's sites", "charge": 0}, "method": {"name": "r²SCAN supercell, relaxed in a fixed cell", "program": "dft", "known_error": "It wasn't checked against measurement; in seven tests a larger cell changed it by up to 0.34 eV, and may change it by more where the two atoms aren't neighbours or leave their sites."}, "notes": ["Two nearby atoms of unlike elements, from among Ge and Sn, were exchanged in a supercell of 48 atoms that repeats every 11.1 Å, and all atoms were relaxed in the fixed cell.", "An element's sites are numbered in the order in which the structure lists them.", "The values leave out spin–orbit coupling.", "The remaining notes are on the crystal's structure and ground state.", "r²SCAN puts grey tin, the reference for Sn, about 0.1 eV per atom too far below white tin, the metal (against the real difference in Mehl et al., arXiv:2010.07168). So a metal's formation energy can be about 0.1 eV too high for each Sn atom, as our fit to measured intermetallics also finds, with a wide scatter. That changes its energy above the hull only where elemental Sn is a competing phase."], "caution": "The crystal's structure or ground state is in some doubt; see the notes after the results.", "values": {"energy_to_exchange_two_nearby_atoms_eV": -0.18}, "structure": {"cell": {"a": 4.17, "c": 5.929}, "sites": [["Sn", "1a", 0, 0, 0], ["Ge", "1c", 0.5, 0.5, 0.5], ["Ge", "2g", 0, 0.5, 0.2675]], "relaxed_in": "r²SCAN", "starting_structure": "an ordered model of a disordered alloy, made by putting other elements into a structure from the Materials Project or the Crystallography Open Database and relaxing it with the learned potential PET-OMat"}, "ground_state": {"method": "r²SCAN", "program": "dft", "energy_above_hull_meV_per_atom": 48, "magnetic_order": "none"}, "notes_on_the_results": {"notes": ["The cheapest pair is Ge1–Sn (4.18 Å), whose exchange takes −0.18 eV. Since that is below zero, the crystal is lower with some atoms exchanged than in this order.", "The mean distance to the atoms that were nearest to each site goes from 2.50 to 2.65 Å with Sn on Ge1's site (4 Ge) and from 2.62 to 2.48 Å with Ge on Sn's site (4 Ge).", "A learned potential (PET-OMat) gave DFT its first guesses, and found no other low minimum by pushing the atoms around this pair, leaving aside any in which it goes back. Also relaxed: Ge2–Sn (2.62 Å), 0.12 eV higher.", "The remaining notes are on the crystal's structure and ground state.", "The ground state's bands, in r²SCAN, touch or overlap only slightly, and that functional can close a real gap."]}, "run_times": {"this_property": ["The learned potential PET-OMat, relaxations of a supercell with an antisite pair (48 atoms, 2 defect positions): 19 s on 16 vCPUs (Intel Xeon).", "r²SCAN relaxation in a fixed cell, 2 runs (48 atoms, 12 k-points, 4 steps): 4 s each on one H100 GPU.", "r²SCAN relaxation in a fixed cell (48 atoms, 12 k-points, 4 steps): 31 s on 16 vCPUs (AMD EPYC).", "r²SCAN single point, 2 runs (4 atoms): 11 s (144 k-points) and 70 s (1,680 k-points) on 4 vCPUs.", "r²SCAN single point, 2 runs (48 atoms, 140 k-points): 2.9 to 3.0 min each on 16 vCPUs (AMD EPYC).", "Together these used 1.9 vCPU-hours and 8 s of an H100.", "Its runs, timed or not, include those on the perfect crystal."]}}